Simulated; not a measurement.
{"formula": "Bi3HfNbO9", "space_group": "P2_1", "property": "relaxed structure and formation energy", "method": {"name": "r²SCAN", "program": "dft", "known_error": "On oxides and halides in our tests, it missed measured formation enthalpies by 0.07 eV per atom and volumes by 1% on average. Its competing phases and elements may have used any of our builds. Put on one zero, their energies agreed within 0.13 meV per atom in nine of ten, but about one magnetic run in fifty ended in another state."}, "notes": ["A learned potential took the relaxation's first steps, and DFT finished it. No distortion of lower symmetry was looked for, except any that an order of spins or orbitals brings, so the crystal may be unstable against one.", "The values with spin–orbit coupling rest on a further run, with no atom moved. All the others leave it out. In our tests on four compounds of Pb, formation energies lay 0.12 eV per atom below measured enthalpies on average without the coupling, and 0.03 below with it.", "The hull is built from a list of measured and predicted phases of these elements, in the same method. Most of those were relaxed by a learned potential and then loosely by DFT, which in a few left the potential's cell as it was.", "In our tests the cohesive energies of 22 transition metals missed by 0.4 eV per atom on average, and a compound carries its elements' errors in proportion.", "Without spin–orbit coupling, which lowers free atoms of Tl, Pb, Bi and Po, the cohesive energy is too high.", "A label such as Bi1 counts that element's sites, in the structure's order.", "Our list of phases has no other structure of this formula, so none was compared.", "With spin–orbit coupling a gap in r²SCAN is usually too narrow, so it needn't be nearer the real one than the gap without."], "caution": "Some of these results are doubtful; see the notes after them.", "values": {"formation_energy_eV_per_atom": -2.264, "energy_above_hull_meV_per_atom": 2, "cohesive_energy_eV_per_atom": 5.49, "band_gap_eV": 3.37, "gap_is_direct": false, "least_direct_gap_eV": 3.55, "density_g_per_cm3": 8.73, "volume_Å3_per_atom": 14.17, "magnetic_order": "none", "formation_energy_with_spin_orbit_eV_per_atom": -2.16, "band_gap_with_spin_orbit_eV": 2.96, "least_direct_gap_with_spin_orbit_eV": 3.07, "dimensions_of_bonding": 3, "is_polar": true, "nearest_neighbours_Å": {"Nb–O": 1.82, "Hf–O": 1.97, "Bi–O": 2.15}, "neighbours": {"Bi1 and Bi3": "6 O at 2.15 to 2.70 Å", "Bi2": "8 O at 2.26 to 2.63 Å", "Hf": "6 O at 1.97 to 2.26 Å [HfO₆ octahedron, uneven bonds, angles 78 to 103°]", "Nb": "6 O (5 at 1.82 to 2.06 and 1 at 2.38 Å) [NbO₆ octahedron, uneven bonds, angles 76 to 102°]", "O1 and O3": "1 Nb at 1.96 to 2.06 Å, 1 Hf at 2.04 to 2.15 Å (Nb–O–Hf 143°) and 2 Bi at 2.55 to 2.63 Å", "O2": "1 Nb at 1.82 Å and 2 Bi at 2.59 and 2.68 Å", "O4": "4 Bi (3 at 2.15 to 2.29 and 1 at 2.70 Å)", "O5": "4 Bi at 2.18 to 2.52 Å", "O6": "1 Hf at 1.97 Å and 2 Bi at 2.30 and 2.48 Å", "O7": "2 Bi at 2.26 and 2.29 Å, 1 Hf at 2.26 Å and 1 Nb at 2.38 Å", "O8 and O9": "1 Nb at 1.92 to 2.02 Å, 1 Hf at 2.03 to 2.12 Å (Nb–O–Hf 151°) and 1 Bi at 2.44 to 2.55 Å"}, "shortest_distances_of_other_pairs_Å": {"Bi–Nb": 3.32, "Bi–Hf": 3.34, "Bi–Bi": 3.55, "Hf–Nb": 3.89}, "lowest_mixture_of_other_formulas": [{"formula": "Bi3NbO7", "space_group": "P-1", "share_of_atoms": 0.786, "formation_energy_eV_per_atom": -1.846, "structure_is_by_analogy": true}, {"formula": "HfO2", "space_group": "P2_1/c", "share_of_atoms": 0.214, "formation_energy_eV_per_atom": -3.802, "structure_is_from": "the Materials Project"}], "energy_above_that_mixture_meV_per_atom": 2}, "structure": {"cell": {"a": 5.488, "b": 5.557, "c": 13.278, "beta": 101.61}, "sites": [["Bi", "2a", 0.0135, 0, 0.0951], ["Bi", "2a", 0.2584, 0.0148, 0.4967], ["Bi", "2a", 0.4268, 0.9664, 0.8997], ["Hf", "2a", 0.3324, 0.5739, 0.6716], ["Nb", "2a", 0.1615, 0.5738, 0.3249], ["O", "2a", 0.0204, 0.81, 0.6258], ["O", "2a", 0.026, 0.5704, 0.1879], ["O", "2a", 0.0901, 0.2983, 0.6263], ["O", "2a", 0.2282, 0.7738, 0.9984], ["O", "2a", 0.2607, 0.2703, 1.0006], ["O", "2a", 0.3367, 0.6005, 0.8203], ["O", "2a", 0.3361, 0.616, 0.503], ["O", "2a", 0.3509, 0.8874, 0.3324], ["O", "2a", 0.4673, 0.3996, 0.3312]], "relaxed_in": "r²SCAN", "before_relaxation": {"source": "a guess, made by putting other elements into another crystal's structure, and relaxing or resizing it with learned potentials", "space_group": "P2_1", "cell": {"a": 5.495, "b": 5.57, "c": 13.281, "beta": 101.56}, "sites": [["Bi", "2a", 0.0068, 0, 0.0976], ["Bi", "2a", 0.2541, 0.0104, 0.4935], ["Bi", "2a", 0.426, 0.9714, 0.9007], ["Hf", "2a", 0.331, 0.5721, 0.6708], ["Nb", "2a", 0.1628, 0.5701, 0.3248], ["O", "2a", 0.0201, 0.8091, 0.6254], ["O", "2a", 0.0215, 0.5736, 0.1885], ["O", "2a", 0.0855, 0.2984, 0.6239], ["O", "2a", 0.226, 0.7742, 0.9974], ["O", "2a", 0.2663, 0.2711, 0.9971], ["O", "2a", 0.3272, 0.5961, 0.8187], ["O", "2a", 0.336, 0.6144, 0.5029], ["O", "2a", 0.3521, 0.8845, 0.3324], ["O", "2a", 0.4632, 0.3952, 0.3283]]}}, "notes_on_the_results": {"notes": ["Through their 6 O, Bi1 and Bi3 each share edges with 6 Bi, and corners with 2 Bi (Bi–O–Bi 115 to 117°), 1 Hf and 1 Nb. Through its 8 O, Bi2 shares faces with 1 Hf and 1 Nb, edges with 2 Bi, 2 Hf and 2 Nb, and corners with 2 Bi, 1 Hf and 1 Nb. Through its 6 O, Hf shares a face with 1 Bi, edges with 2 Bi, and corners with 3 Bi and 5 Nb. Through its 6 O, Nb shares a face with 1 Bi, edges with 2 Bi, and corners with 3 Bi and 5 Hf.", "The formation energy is relative to rhombohedral Bi, hcp Hf, bcc Nb and O₂ molecules.", "The relaxed crystal is itself among the listed phases, one built by analogy with a form of Bi₃TiNbO₉.", "No moments survive from a start with parallel spins.", "The band gap is indirect, from a point near k = (0.26, 0, −0.24) to the zone-boundary point k = (0, 0, 0.5). The least direct gap lies at the zone-boundary point k = (0, 0, 0.5). Here k is in the reciprocal axes of the conventional cell.", "Its band edges weren't searched for again with spin–orbit coupling, so its gap with that may be too wide.", "Without spin–orbit coupling, a wide gap in r²SCAN of an oxide of Bi is typically within about 10% of the measured edge of absorption."]}, "run_times": {"relaxation_and_ground_state": ["The learned potential PET-MAD, first guess at the structure, which DFT may not use (28 atoms): 17 s on 4 vCPUs (AMD EPYC).", "r²SCAN single point, 2 runs (28 atoms): 16 s (30 k-points, spin-polarised) and 29 s (112 k-points) on 16 vCPUs (AMD EPYC).", "r²SCAN single point (28 atoms, 16 k-points): 18 s on 4 vCPUs (AMD EPYC).", "r²SCAN relaxation (28 atoms, 30 k-points, 7 steps): 23 s on 16 vCPUs (AMD EPYC).", "r²SCAN single point with band energies, 2 runs (28 atoms, 30 k-points): 16 s (bands at 25 k-points) and 31 s (bands at 82 k-points) on 16 vCPUs (AMD EPYC).", "r²SCAN+SOC single point with band energies (28 atoms, 16 k-points, bands at 13 k-points): 34 s on 16 vCPUs (AMD EPYC).", "Together these used 42 vCPU-minutes."]}}